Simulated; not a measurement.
{"formula": "Sc3Ga4Ge2", "space_group": "P-62m", "property": "orbital make-up of the electronic states", "method": {"name": "r²SCAN, with Löwdin's projections of the states", "program": "our DFT code", "known_error": "In our tests on 61 crystals, our DFT code and VASP agreed within 0.05 eV on a centre and 1 point on a share nine times in ten, but another choice of orbitals often changes a share by 10 to 60% of itself, and typically moves a centre by 0.1 eV, or by 0.3 for an early metal's d and 0.7 for a metal's p."}, "notes": ["Our DFT code projects the states on free atoms' orbitals, made orthogonal by Löwdin's method, and our own script averages over energy, so counts and shares are approximate.", "A shell's centre is the mean energy of the middle 80% of its filled states, over all its element's atoms, and its marks are the means around their 10% and 90% points. Its count includes its share of the bonds, so a formally empty shell has one too.", "Energies are from the Fermi level, and states are counted down to −17 eV. A shell may have gaps between its marks, so its centre is a mean and needn't be a level. Weight in a distant band can pull a mark far out, and the centre too.", "Densities of states are of both spins, and are converged to about 5%, except beside narrow peaks and in dips. Those at the Fermi level are averaged over about 0.1 eV, so beside a steep edge they take in its tail.", "The rest of the states lies in shells that aren't named, such as most elements' outer s, or in no orbital, as between the atoms. Most metals' empty p shells aren't projected on, so their neighbours' counts and shares take in part of that weight.", "The d shell of Sc is wide enough to take in part of the neighbours' states, so its weight in the filled states and at the Fermi level can be too high."], "values": {"filled_shells": {"Sc 3d": {"electrons_per_atom": 2.0, "centre_eV": -2.09, "lower_mark_eV": -6.8, "upper_mark_eV": -0.2}, "Ga 4s": {"electrons_per_atom": 1.1, "centre_eV": -7.08, "lower_mark_eV": -10.8, "upper_mark_eV": -2.0}, "Ga 4p": {"electrons_per_atom": 2.2, "centre_eV": -4.25, "lower_mark_eV": -9.6, "upper_mark_eV": -1.1}, "Ge 4s": {"electrons_per_atom": 1.3, "centre_eV": -9.35, "lower_mark_eV": -11.2, "upper_mark_eV": -4.4}, "Ge 4p": {"electrons_per_atom": 3.1, "centre_eV": -3.51, "lower_mark_eV": -7.1, "upper_mark_eV": -1.4}}, "states_at_the_fermi_level_per_eV_per_atom": 0.39, "mean_states_per_eV_per_atom_in_ranges_from_the_fermi_level": {"−1.5 to 0 eV": 0.37, "−0.3 to 0 eV": 0.46, "0 to 0.3 eV": 0.33, "0 to 1.5 eV": 0.65}, "shares_at_the_fermi_level_percent": {"Sc 3d": 67, "Ga 4p": 16, "Ge 4p": 7, "Ga 4s": 5, "Ge 4s": 1, "the rest": 5}, "states_at_the_fermi_level_per_eV_per_atom_of_its_element": {"Sc 3d": 0.79, "Ga 4s": 0.046, "Ga 4p": 0.14, "Ge 4s": 0.01, "Ge 4p": 0.12}}, "structure": {"cell": {"a": 6.891, "c": 3.903}, "sites": [["Sc", "3f", 0.3887, 0, 0], ["Ga", "1a", 0, 0, 0], ["Ga", "3g", 0.7365, 0, 0.5], ["Ge", "2d", "1/3", "2/3", 0.5]], "relaxed_in": "r²SCAN", "starting_structure": "a calculated one from the Alexandria database"}, "ground_state": {"method": "r²SCAN", "program": "our DFT code", "energy_above_hull_meV_per_atom": 84, "magnetic_order": "none"}, "notes_on_the_results": {"notes": ["Within 1.5 eV of the Fermi level the density of states, per eV and atom and averaged over about 0.1 eV, is highest (0.96) at +1.20 eV. Within 1.5 eV of the Fermi level it is lowest (0.21) at −1.35 eV."]}, "run_times": {"this_property": ["Our DFT code, r²SCAN single point with density of states (9 atoms, 324 k-points, 2,057-point k-mesh for the density of states): 52 s on 4 vCPUs (AMD EPYC)."]}}